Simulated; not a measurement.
{"formula": "YScAl", "space_group": "P-62m", "property": "Bader charges", "method": {"name": "r²SCAN, with Bader's analysis of the density", "program": "our DFT code", "known_error": "In our tests on over 100 crystals, our DFT code's and VASP's mean charges of an element differed by 0.01 e in the median, and by about 0.3 e at most, in perchlorates, where our DFT code's match a calculation with all the electrons."}, "notes": ["Sites are numbered by element in the order of the structure's list, and are given only where an element's atoms differ by 0.05 e or more.", "A Bader charge is not an oxidation state: in a salt it's usually smaller, and in an alloy it also counts how the atoms share the space.", "Our own script averages the atoms' charges, and gives any maximum of the density on a bond between two like atoms of a non-metal or metalloid to those atoms.", "Electrons between the atoms, as in an electride, count as an atom's unless the density has a maximum there.", "The remaining notes are on the crystal's structure and ground state.", "r²SCAN can give a metal moments that are too large, or that the real one lacks, and can choose the wrong order."], "structure": {"cell": {"a": 8.162, "c": 3.899}, "sites": [["Y", "3f", 0.3987, 0, 0], ["Sc", "3g", 0.7396, 0, 0.5], ["Al", "1a", 0, 0, 0], ["Al", "2d", "1/3", "2/3", 0.5]], "relaxed_in": "r²SCAN", "starting_structure": "a calculated one from the Alexandria database"}, "values": {"mean_charges_e": {"Y": 1.33, "Sc": 1.15, "Al": -2.48}, "charges_of_unlike_sites_e": {"Al1": -2.73, "Al2": -2.35}, "mean_basin_volumes_Å3": {"Y": 19.6, "Sc": 16.0, "Al": 39.3}}, "ground_state": {"method": "r²SCAN", "program": "our DFT code", "energy_above_hull_meV_per_atom": 21, "magnetic_order": "ferromagnetic"}, "run_times": {"this_property": ["Our DFT code, r²SCAN single point with Bader charges (9 atoms, 468 k-points, spin-polarised): 2.7 min on 4 vCPUs (Intel Xeon)."]}}